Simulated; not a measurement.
{"title": "Dissociative adsorption, on bare rutile TiO₂(110): Si₂Cl₆ dissociates at its bond to SiCl₃", "sort": "dissociative adsorption", "process": "Steps of this sort occur in chemical vapour and atomic layer deposition. These molecules and this surface are one of many combinations that were calculated for comparison, and need not be a working process.", "equation": "Si₂Cl₆ → SiCl₃* + SiCl₃*", "notation": "A star marks what is bound to the surface. SiCl₃ is trichlorosilyl.", "surface": "bare rutile TiO₂(110)", "molecules": ["Si₂Cl₆, hexachlorodisilane (HCDS)"], "series": [{"series": "on several surfaces: Si₂Cl₆ dissociates at its bond to SiCl₃", "what_changes": "the surface", "here": "bare rutile TiO₂(110)"}], "method": {"slab": "The slab was cut from the bulk crystal, with 3 trilayers, of which the lowest is held. Its back has split water, which stands in for the crystal below. The cell has r²SCAN+rVV10's own lattice constants. Binding on this face swings with the number of layers. On the bare slab, split water is bound about 0.1 eV (8%) more strongly than the mean for six and seven layers, and NH₃ within 2% of it. The slab's highest filled level lies in its lower half, about 0.3 eV inside the upper half's gap. For this record DFT relaxed all but the 54 held atoms of the slab's 126 (Ti₃₆H₁₂O₇₈), in a periodic cell of 10.97 by 10.97 Å at 72° (1.15 nm²) that is 25 Å high.", "dft": "Plane-wave PAW DFT in our DFT code, with a cutoff of 540 eV (around which the plane waves fade out), a 2×2 mesh of k-points shifted from Γ by 0.5 and 0.5 of a step, Gaussian smearing of 0.01 eV and a dipole correction. Each gas is one molecule in a box, at the same cutoff. Structures were converged on r²SCAN+rVV10's own forces, to 0.03 eV/Å unless a doubt says otherwise, by our optimiser, in which a learned potential only chooses the next point. Each energy is then a single point with a search for lower electronic states, magnetic ones included. The values in HSE06-D3(BJ), rev-vdW-DF2, RPBE and ωB97M-V are such single points on r²SCAN+rVV10's structures, and not those methods' own minima or saddles. RPBE has no dispersion term, so can put a state that dispersion binds, as it does a large adsorbed molecule, far too high.", "search": "Paths were searched with the potential PET-MAD (PET-MAD-S 1.6, learned from r²SCAN without spin), with D3(BJ) added. From 2 choices of reacting atoms it relaxed 240 poses with the bonds half made, tried to climb from 5 of them to saddles, and drove the bonds from 78 other starts, and found 0 paths. The choices were of these sorts: with the molecule's Si brought to an O atom bonded to two Ti, and its Si to a Ti atom bonded to five O; with the molecule's Si brought to an O atom bonded to three Ti, and its Si to a Ti atom bonded to five O, across the bond between those. A second learned potential made 69 further searches for saddles and relaxed 200 poses of the adsorbed gas. A path, or another reaction altogether, may exist.", "zero_point_terms": "They are harmonic, from the vibrations of 17 atoms at and around the reacting bonds, with all the others held. Each is for r²SCAN+rVV10's own states, and needn't suit a method whose value is between others."}, "known_errors": ["This sort of step missed our check against measurements. Against 2 measured activation energies of water's and methanol's sticking on Si(001), with zero-point terms added, r²SCAN+rVV10 was off by 0.45 eV on average (123% of their mean size), and too low in each. On the same structures the error was 0.27 eV (74%) in HSE06-D3(BJ), 0.33 eV (92%) in rev-vdW-DF2, 0.15 eV (40%) in RPBE. An apparent activation energy of sticking is only a rough measure of the saddle's energy from the gas. No precursor was checked.", "In 97 random steps of this kind, searched with one potential, a second search with twice the tries found a path more than 0.1 eV lower, or one with no barrier, in 16, where barriers averaged 0.9 eV. Three slower ones hadn't ended, and neither search can find a mechanism that wasn't among its routes.", "On our structures, mostly of non-metals, VASP's single points repeated 133 of r²SCAN+rVV10's barriers to 0.008 eV on average (1% of their mean size), and 159 reaction energies to 0.012 eV (1%). A finer k-mesh moved such values by under 0.01 eV on average (under 1%), and by 0.17 eV at most.", "Energies are electronic ones, extrapolated to no smearing, with no zero-point, thermal or entropy terms and no spin–orbit coupling. They hold for this slab and coverage, and the slab's size wasn't varied for this case."], "doubts": ["Some of these results are doubtful; see the notes after them."], "reacting_bonds": {"where_the_product's_search_began": "with the molecule's Si brought to an O atom bonded to two Ti, and its Si to a Ti atom bonded to five O", "bonds_to_form": ["Si127–O121", "Si129–Ti100"], "bonds_to_break": ["Si127–Si129"]}, "outcome": "No path for this step was found, so the barrier is unknown. One search ended thus: “The search with the potential found no path.” The surface after the step is the product that the potential put first, relaxed by DFT. The lowest product found is another.", "values": [{"quantity": "barrier", "definition": "No path was found.", "eV": null}, {"quantity": "reaction energy", "definition": "The energy of the surface after the step less that of the reactants apart. It's negative where the step releases energy.", "eV": {"r²SCAN+rVV10": -1.74, "HSE06-D3(BJ)": -2.22, "rev-vdW-DF2": -1.41, "RPBE": 0.74, "ωB97M-V": -2.05}, "agreement": "The slab's 4 methods with dispersion agree on the sign, and span 0.81 eV, or 47% of r²SCAN+rVV10's value. RPBE, without dispersion, has the opposite sign to r²SCAN+rVV10.", "zero_point_term_to_add_eV": {"r²SCAN+rVV10": 0.03}}, {"quantity": "reaction energy to the lowest product found", "definition": "The same equation's energy, to the lowest product of a separate search over sites and conformers, which a learned potential proposed and DFT relaxed. No path to that product was calculated. This case's series take this value. Its route or site, before it relaxed: with the Si moved from a cation to an O atom, which reduces the oxide. In it O111 is bonded to Si129, Ti100, Ti99 and Ti105; O121 is bonded to Si127, Ti103 and Ti108; Si127 is bonded to O121, Cl133, Cl132 and Cl134; Si129 is bonded to O124, O123, O111, Cl130, Cl131, Cl128 and Ti105. Its total moment in r²SCAN+rVV10 is 2.0 μB, unlike that of the surface after the step.", "eV": {"r²SCAN+rVV10": -3.49, "HSE06-D3(BJ)": -3.38, "rev-vdW-DF2": -3.05, "RPBE": -0.43}, "agreement": "The slab's 3 methods with dispersion agree on the sign, and span 0.44 eV, or 13% of r²SCAN+rVV10's value. RPBE, without dispersion, has the same sign as r²SCAN+rVV10."}], "states": {"about": "All of these are r²SCAN+rVV10's, unless a key names another method. An atom's number is its place in the cell, and a bonded neighbour is any atom within about 1.3 times the sum of the covalent radii, which at a saddle can be a mere contact. Energies count from the surface before the step, with any arriving gas far away. A slab's gap and edges are those of the whole thin slab at its k-points, surface states and underside included, so they aren't the material's own. Those points omit Γ, so they can overstate even the slab's gap, and serve only to compare states. Where a molecule has no bound empty level, its LUMO is a state of its box. The dipole is the whole cell's, and is positive where its positive end is on top.", "in_order": [{"state": "the surface before the step", "is": "a minimum", "bonded_neighbours_Å": {"Ti100": "O88 1.80, O112 1.94, O115 1.94, O111 1.94, O120 1.94", "O121": "Ti108 1.82, Ti103 1.82"}, "bader_charges_e": {"Ti100": 2.33, "O121": -1.04}, "gap_eV": {"r²SCAN+rVV10": 2.38, "HSE06-D3(BJ)": 3.51}, "band_edges_from_the_vacuum_eV": {"r²SCAN+rVV10": {"highest_filled": -7.6, "lowest_empty": -5.22}, "HSE06-D3(BJ)": {"highest_filled": -8.33, "lowest_empty": -4.82}}, "dipole_e_Å": -0.52}, {"state": "the arriving gas", "is": "a molecule of Si₂Cl₆", "lengths_Å": {"Si127–Si129": 2.33}, "bonded_neighbours_Å": {"Si127": "Cl134 2.03, Cl132 2.03, Cl133 2.03, Si129 2.33", "Si129": "Cl131 2.03, Cl130 2.03, Cl128 2.03, Si127 2.33"}, "bader_charges_e": {"Si127": 2.27, "Si129": 2.27}, "homo_lumo_gap_eV": {"r²SCAN+rVV10": 6.07, "HSE06-D3(BJ)": 6.81}}, {"state": "the surface after the step", "is": "a minimum", "energy_eV": -1.74, "lengths_Å": {"Si127–O121": 1.62, "Si129–Ti100": 2.69, "Si127–Si129": 4.61}, "bonded_neighbours_Å": {"Ti100": "O111 1.92, O120 1.93, O115 1.95, O112 1.96, O88 2.07, Si129 2.69", "O121": "Si127 1.62, Ti108 2.13, Ti103 2.14", "Si127": "O121 1.62, Cl132 2.01, Cl133 2.01, Cl134 2.11", "Si129": "Cl130 2.05, Cl131 2.06, Cl128 2.18, Ti100 2.69"}, "bader_charges_e": {"Ti100": 2.22, "O121": -1.52, "Si127": 3.11, "Si129": 1.82, "sum over the atoms from the gas": 0.44}, "gap_eV": {"r²SCAN+rVV10": 1.46, "HSE06-D3(BJ)": 2.34}, "band_edges_from_the_vacuum_eV": {"r²SCAN+rVV10": {"highest_filled": -6.97, "lowest_empty": -5.52}, "HSE06-D3(BJ)": {"highest_filled": -7.46, "lowest_empty": -5.12}}, "dipole_e_Å": -0.73, "other_bonds_since_the_reactants": "Ti97–Cl134 and Ti101–Cl128 formed"}]}, "structures": {"about": "Positions in Å of the reacting groups and the atoms that hold them, with the vacuum along +z. The slab is periodic in its plane, so two bonded atoms may be printed a cell apart. The minima and saddles are r²SCAN+rVV10's.", "the surface before the step": "O88 7.16 5.22 12.85; Ti97 10.99 -0.01 14.64; Ti100 7.16 5.22 14.64; Ti101 9.54 6.96 14.64; Ti103 10.27 3.47 15.02; Ti108 7.88 1.73 15.02; O111 5.25 5.33 14.97; O112 7.63 7.07 14.97; O115 9.07 5.10 14.96; O120 6.69 3.36 14.96; O121 9.07 2.60 16.08", "the surface after the step": "O88 7.14 5.23 12.84; Ti97 10.97 0.01 14.67; Ti100 7.12 5.23 14.91; Ti101 9.53 6.96 14.74; Ti103 10.35 3.57 14.85; Ti108 7.77 1.66 14.87; O111 5.20 5.32 14.95; O112 7.63 7.12 14.85; O115 9.06 5.05 14.91; O120 6.70 3.35 15.00; O121 9.19 2.45 16.25; Si127 9.67 1.81 17.66; Cl128 9.44 6.77 17.39; Si129 7.46 5.85 17.51; Cl130 6.46 7.25 18.63; Cl131 7.65 4.28 18.83; Cl132 10.82 3.04 18.77; Cl133 8.19 0.99 18.75; Cl134 10.94 0.15 17.33"}, "notes_on_the_results": {"doubts": ["The single point of the lowest product has a force of 0.12 eV/Å, where the run that made its structure had 0.02.", "The program warned of the electronic state or energy of the lowest product (unconfirmed state).", "The program warned of the lowest product in rev-vdW-DF2 (changed order, unconfirmed state).", "The program warned of the lowest product in RPBE (changed spin, unconfirmed state).", "The program warned of the lowest product in HSE06-D3(BJ) (excitonic instability)."]}, "run_times": ["search for the step's paths with the learned potential PET-MAD and D3(BJ), 2 runs (134 atoms): 13,206 to 14,683 s each on 16 vCPUs (AMD EPYC).", "first guesses at the step's saddles with the learned potential PET-MAD and D3(BJ), 2 runs (134 atoms): 482 to 733 s each on 16 vCPUs (AMD EPYC).", "searches for saddles and their ends with a learned potential, and not DFT, 4 runs (134 atoms): 5 to 591 s each on one shared H100.", "relaxations with a learned potential, and not DFT, 3 runs (134 atoms): 17 to 37 s each on one shared H100.", "checks of the proposed structures with the learned potential PET-MAD and D3(BJ), 3 runs (134 atoms): 23 to 54 s each on 8 vCPUs (AMD EPYC, Intel Xeon).", "search for the lowest product with the learned potential PET-MAD and D3(BJ) (134 atoms): 704 s on 16 vCPUs (AMD EPYC).", "relaxations with the learned potential PET-MAD and D3(BJ) (134 atoms): 98 s on 16 vCPUs (Intel Xeon).", "r²SCAN+rVV10 relaxation in our DFT code, with the learned potential PET-MAD choosing the steps, 8 runs (126 to 134 atoms): 88 to 3,761 s each on 16 vCPUs (AMD EPYC, Intel Xeon).", "r²SCAN+rVV10 single point in our DFT code, with a search for lower electronic states, 8 runs (126 to 134 atoms): 208 to 4,466 s each on 16 vCPUs (AMD EPYC, AMD EPYC 9755, Intel Xeon).", "r²SCAN+rVV10 relaxation of a molecule in our DFT code, with the learned potential PET-MAD choosing the steps (8 atoms): 18 s on 8 vCPUs (AMD EPYC).", "r²SCAN+rVV10 single point of a molecule in our DFT code, with a search for lower electronic states (8 atoms): 25 s on 8 vCPUs (AMD EPYC).", "rev-vdW-DF2 single point in our DFT code, with a search for lower electronic states, 3 runs (126 to 134 atoms): 138 to 944 s each on 16 vCPUs (Intel Xeon).", "RPBE single point in our DFT code, with a search for lower electronic states, 3 runs (126 to 134 atoms): 111 to 1,700 s each on 16 vCPUs (AMD EPYC, Intel Xeon).", "HSE06-D3(BJ) single point in our DFT code, with a search for lower electronic states, 3 runs (126 to 134 atoms): 31 to 135 s each on one H100.", "rev-vdW-DF2 single point of a molecule in our DFT code, with a search for lower electronic states (8 atoms): 36 s on 8 vCPUs (Intel Xeon).", "RPBE single point of a molecule in our DFT code, with a search for lower electronic states (8 atoms): 17 s on 8 vCPUs (Intel Xeon).", "HSE06-D3(BJ) single point of a molecule in our DFT code, with a search for lower electronic states (8 atoms): 10 s on one H200.", "ωB97M-V single point of a molecule in our DFT code, with a search for lower electronic states (8 atoms): 16 s on one H200.", "ωB97M-V single point in our DFT code, with a search for lower electronic states, 2 runs (126 to 134 atoms): 69 to 87 s each on one H100.", "r²SCAN+rVV10 force constants by finite differences in our DFT code, 2 runs (126 to 134 atoms): 1,076 to 5,071 s each on 16 vCPUs (AMD EPYC, Intel Xeon).", "r²SCAN+rVV10 force constants by finite differences in our DFT code (8 atoms): 246 s on 8 vCPUs (Intel Xeon)."]}